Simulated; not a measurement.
{"formula": "Bi3Se4", "space_group": "C2/m", "property": "relaxed structure and formation energy", "method": {"name": "r²SCAN+rVV10", "program": "dft"}, "notes": ["A learned potential took the relaxation's first steps, and DFT finished it. No distortion of lower symmetry was looked for, except any that an order of spins or orbitals brings, so the crystal may be unstable against one.", "The values with spin–orbit coupling rest on a further run, with no atom moved. All the others leave it out. In our tests on four compounds of Pb, formation energies lay 0.12 eV per atom below measured enthalpies on average without the coupling, and 0.03 below with it.", "The hull is built from a list of measured and predicted phases of these elements, in the same method. Most of those were relaxed by a learned potential and then loosely by DFT, which in a few left the potential's cell as it was.", "Without spin–orbit coupling, which lowers free atoms of Tl, Pb, Bi and Po, the cohesive energy is too high.", "The states at the Fermi level are averaged over about 0.1 eV.", "A label such as Bi1 counts that element's sites, in the structure's order.", "The formation energy is relative to rhombohedral Bi and trigonal Se."], "caution": "Some of these results are doubtful; see the notes after them.", "structure": {"cell": {"a": 15.53, "b": 4.094, "c": 7.39, "beta": 113.22}, "sites": [["Bi", "2a", 0, 0, 0], ["Bi", "4i", 0.2677, 0, 0.2816], ["Se", "4i", 0.1259, 0, 0.4535], ["Se", "4i", 0.3703, 0, 0.019]], "relaxed_in": "r²SCAN+rVV10", "before_relaxation": {"source": "a calculated one from the Alexandria database", "space_group": "C2/m", "cell": {"a": 15.724, "b": 4.164, "c": 7.523, "beta": 113.87}, "sites": [["Bi", "2a", 0, 0, 0], ["Bi", "4i", 0.2657, 0, 0.2808], ["Se", "4i", 0.1285, 0, 0.4514], ["Se", "4i", 0.3697, 0, 0.0154]]}}, "values": {"formation_energy_eV_per_atom": -0.308, "energy_above_hull_meV_per_atom": 110, "cohesive_energy_eV_per_atom": 2.94, "band_gap_eV": 0.0, "states_at_fermi_level_per_eV_per_atom": 0.31, "unenhanced_sommerfeld_coefficient_mJ_per_K2_per_mol_of_atoms": 0.73, "density_g_per_cm3": 7.25, "volume_Å3_per_atom": 30.84, "magnetic_order": "none", "formation_energy_with_spin_orbit_eV_per_atom": -0.238, "band_gap_with_spin_orbit_eV": 0.0, "states_at_fermi_level_with_spin_orbit_per_eV_per_atom": 0.42, "dimensions_of_bonding": 3, "is_polar": false, "nearest_neighbours_Å": {"Bi–Se": 2.86}, "neighbours": {"Bi1": "6 Se (4 at 2.91 and 2 at 3.14 Å) [BiSe₆ octahedron, angles 84 to 96°]", "Bi2": "6 Se at 2.86 to 3.16 Å [BiSe₆ octahedron, uneven bonds, angles 81 to 98°]", "Se1": "4 Bi (2 at 2.86, 1 at 2.94 and 1 at 3.14 Å)", "Se2": "5 Bi (2 at 2.91, 1 at 2.96 and 2 at 3.16 Å)"}, "shortest_distances_of_other_pairs_Å": {"Bi–Bi": 3.85}, "lowest_mixture_of_other_formulas": [{"formula": "Bi2Se3", "space_group": "R-3m", "share_of_atoms": 0.952, "formation_energy_eV_per_atom": -0.439, "structure_is_from": "the Materials Project"}, {"formula": "Bi", "share_of_atoms": 0.048}], "energy_above_that_mixture_meV_per_atom": 110}, "measured": ["Measured on Bi3Se4 (R-3m): formation enthalpy -204.5 kJ/mol, or -0.3028 eV/atom (powder, 298 K, EMF of concentration cells).", "Measured on Bi3Se4 (R-3m): formation enthalpy -204.5 kJ/mol (powder, 298 K, EMF of concentration cells).", "Measured on Bi3Se4 (R-3m): volume 29.67 Å³/atom (diffraction)."], "notes_on_the_results": {"notes": ["Through its 6 Se, Bi1 shares faces with 2 Bi, edges with 2 Bi, and corners with 12 Bi (Bi–Se–Bi 126 to 135°). Through its 6 Se, Bi2 shares a face with 1 Bi, edges with 6 Bi, and corners with 6 Bi (Bi–Se–Bi 126 to 135°).", "Another structure of this formula, one from Alexandria in space group R-3m, lies 34 meV per atom below the crystal. That structure has a formation energy of −0.342 eV per atom and 29.2 Å³ per atom, and is listed with 7 atoms in its primitive cell. On its own mesh of k-points, that structure's gap is zero in r²SCAN+rVV10.", "No lower state came from starting with parallel or opposed spins."], "on_the_method": {"known_error": "On compounds with a large volume per atom in our tests, it missed measured formation enthalpies by 0.06 eV per atom and volumes by 1.7% on average. Its competing phases and elements may have used any of our builds. Put on one zero, their energies agreed within 0.13 meV per atom in nine of ten, but about one magnetic run in fifty ended in another state."}}, "run_times": {"relaxation_and_ground_state": ["The learned potential PET-MAD, first guess at the structure, which DFT may not use (7 atoms): 13 s on 4 vCPUs (Intel Xeon).", "r²SCAN+rVV10 single point, 5 runs (7 atoms): from 10 s (192 k-points, light settings) to 18 s (48 k-points, spin-polarised) on 4 vCPUs (AMD EPYC), summing to 63 s.", "r²SCAN+rVV10 single point, 6 runs (spin-polarised, light settings): from 5 s (7 atoms, 160 k-points) to 16 s (14 atoms, 96 k-points) on 16 vCPUs (AMD EPYC), summing to 66 s.", "r²SCAN+rVV10 relaxation, 3 runs (7 atoms): from 13 s (200 k-points, 5 steps) to 26 s (432 k-points, 8 steps) on 16 vCPUs (AMD EPYC), summing to 56 s.", "r²SCAN+rVV10 single point with band energies (7 atoms, 240 k-points, bands at 282 k-points): 12 s on 16 vCPUs (AMD EPYC).", "r²SCAN+rVV10 single point with density of states (7 atoms, 80 k-points, 640-point k-mesh for the density of states): 8 s on 16 vCPUs (AMD EPYC).", "r²SCAN+rVV10+SOC single point with density of states (7 atoms, 80 k-points, 640-point k-mesh for the density of states): 28 s on 16 vCPUs (AMD EPYC).", "Together these used 50 vCPU-minutes."]}}